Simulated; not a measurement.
{"formula": "SrBi2InO6", "space_group": "R3", "property": "band gap", "method": {"name": "HSE06, without phonons or spin–orbit coupling", "program": "dft", "known_error": "In our tests HSE06 left no gap in two magnets that are measured to have one of about 1 eV or more."}, "notes": ["The calculation keeps the crystal's symmetry, so it could miss a gap that needs orbitals or charges to order, or atoms to pair.", "The remaining notes are on the crystal's structure and ground state.", "Without a U, r²SCAN can turn an insulating oxide or halide with moments into a metal.", "r²SCAN can give a metal moments that are too large, or that the real one lacks, and can choose the wrong order."], "caution": "The crystal's structure or ground state is in some doubt; see the notes after the results.", "structure": {"cell": {"a": 5.886, "c": 15.509}, "sites": [["Sr", "3a", 0, 0, 0], ["Bi", "3a", 0, 0, 0.2192], ["Bi", "3a", 0, 0, 0.7275], ["In", "3a", 0, 0, 0.5161], ["O", "9b", 0.0238, 0.3128, 0.1243], ["O", "9b", 0.0791, 0.7069, 0.2838]], "relaxed_in": "r²SCAN", "starting_structure": "a calculated one from the Alexandria database"}, "values": {"band_gap_eV": 0.0, "sizes_of_the_largest_moments_within_atomic_spheres_μB": {"O": 0.15, "Bi": 0.12}}, "ground_state": {"method": "r²SCAN", "program": "dft", "energy_above_hull_meV_per_atom": 106, "band_gap_eV": 0.0, "band_gap_with_spin_orbit_eV": 0.0, "magnetic_order": "ferromagnetic", "kind_of_order_is_decided_in_this_method": false}, "notes_on_the_results": {"notes": ["The bands touch, cross or nearly do, so any gap is under 0.05 eV.", "The band edges aren't followed once the gap has closed, so how far the bands overlap or have crossed is unknown.", "It isn't counted as a half-metal in HSE06: the majority spin has a gap of 3.31 eV, but the Fermi level lies at or beyond its lower edge.", "The remaining notes are on the crystal's structure and ground state.", "The magnetic order is undecided, since no order with opposed spins was tried.", "By the formula's charges, its Bi has a partly filled s shell, so in the real crystal those ions may split into two valences, and have no moments. In our tests the lowest forms of BaBiO₃, SrBiO₃ and BiO₂ had two Bi sites and no moments."]}, "run_times": {"this_property": ["HSE06 single point with band energies (10 atoms, 100 k-points, bands at 4 k-points, spin-polarised): 62 s on 16 vCPUs (AMD EPYC)."]}}